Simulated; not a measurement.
{"formula": "MnNi2Pt3", "space_group": "Cmmm", "property": "orbital make-up of the electronic states", "method": {"name": "r²SCAN, with Löwdin's projections of the states", "program": "our DFT code", "known_error": "In our tests on 61 crystals, our DFT code and VASP agreed within 0.05 eV on a centre and 1 point on a share nine times in ten, but another choice of orbitals often changes a share by 10 to 60% of itself, and typically moves a centre by 0.1 eV, or by 0.3 for an early metal's d and 0.7 for a metal's p."}, "notes": ["Our DFT code projects the states on free atoms' orbitals, made orthogonal by Löwdin's method, and our own script averages over energy, so counts and shares are approximate.", "A shell's centre is the mean energy of the middle 80% of its filled states, over all its element's atoms, and its marks are the means around their 10% and 90% points. Its count includes its share of the bonds, so a formally empty shell has one too.", "Energies are from the Fermi level, and states are counted down to −12 eV. A shell may have gaps between its marks, so its centre is a mean and needn't be a level. Weight in a distant band can pull a mark far out, and the centre too.", "Densities of states are of both spins, and are converged to about 5%, except beside narrow peaks and in dips. Those at the Fermi level are averaged over about 0.1 eV, so beside a steep edge they take in its tail.", "The rest of the states lies in shells that aren't named, such as most elements' outer s, or in no orbital, as between the atoms. Most metals' empty p shells aren't projected on, so their neighbours' counts and shares take in part of that weight.", "These states are calculated without spin–orbit coupling, which would split Pt 5d.", "The remaining notes are on the crystal's structure and ground state.", "A non-collinear magnetic order, of which none was calculated, may be lower.", "r²SCAN can give a metal moments that are too large, or that the real one lacks, and can choose the wrong order."], "caution": "The crystal's structure or ground state is in some doubt; see the notes after the results.", "structure": {"cell": {"a": 3.873, "b": 11.626, "c": 7.277}, "sites": [["Mn", "4i", 0, 0.337, 0], ["Ni", "2a", 0, 0, 0], ["Ni", "2d", 0, 0, 0.5], ["Ni", "4j", 0, 0.3319, 0.5], ["Pt", "4l", 0, 0.5, 0.2558], ["Pt", "8n", 0, 0.1656, 0.2562]], "relaxed_in": "r²SCAN", "starting_structure": "a calculated one from the Alexandria database"}, "values": {"filled_shells": {"Mn 3d": {"electrons_per_atom": 5.5, "centre_eV": -3.07, "lower_mark_eV": -5.3, "upper_mark_eV": -1.1}, "Ni 3d": {"electrons_per_atom": 8.7, "centre_eV": -2.08, "lower_mark_eV": -4.4, "upper_mark_eV": -0.6}, "Pt 5d": {"electrons_per_atom": 9.0, "centre_eV": -3.64, "lower_mark_eV": -5.9, "upper_mark_eV": -1.1}}, "states_at_the_fermi_level_per_eV_per_atom": 0.71, "mean_states_per_eV_per_atom_in_ranges_from_the_fermi_level": {"−1.5 to 0 eV": 1.38, "−0.3 to 0 eV": 0.76, "0 to 0.3 eV": 0.72, "0 to 1.5 eV": 0.52}, "shares_at_the_fermi_level_percent": {"Ni 3d": 48, "Pt 5d": 31, "Mn 3d": 6, "the rest": 15}, "states_at_the_fermi_level_per_eV_per_atom_of_its_element": {"Mn 3d": 0.25, "Ni 3d": 1.03, "Pt 5d": 0.44}}, "ground_state": {"method": "r²SCAN", "program": "our DFT code", "energy_above_hull_meV_per_atom": 25, "magnetic_order": "ferrimagnetic"}, "notes_on_the_results": {"notes": ["Within 1.5 eV of the Fermi level the density of states, per eV and atom and averaged over about 0.1 eV, is highest (1.92) at −1.45 eV. Within 1.5 eV of the Fermi level it is lowest (0.27) at +1.20 eV.", "The remaining notes are on the crystal's structure and ground state.", "In its magnetic order, a distortion shifts atoms by up to 0.02 Å, which is averaged out in the structure that is given."]}, "run_times": {"this_property": ["Our DFT code, r²SCAN single point with density of states (24 atoms, 300 k-points, 1,620-point k-mesh for the density of states, spin-polarised): 12 min on 16 vCPUs (Intel Xeon)."]}}